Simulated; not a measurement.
{"formula": "CrRh3Ga2", "space_group": "P-3m1", "property": "relaxed structure and formation energy", "method": {"name": "r²SCAN", "program": "dft", "known_error": "On magnetic metals in our tests, it missed measured formation enthalpies by 0.08 eV per atom and volumes by 2% on average. Its competing phases and elements may have used any of our builds. Put on one zero, their energies agreed within 0.13 meV per atom in nine of ten, but about one magnetic run in fifty ended in another state."}, "notes": ["A learned potential took the relaxation's first steps, and DFT finished it. No distortion of lower symmetry was looked for, except any that an order of spins or orbitals brings, so the crystal may be unstable against one.", "The hull is built from a list of measured and predicted phases of these elements, in the same method. Most of those were relaxed by a learned potential and then loosely by DFT, which in a few left the potential's cell as it was.", "In our tests the cohesive energies of 22 transition metals missed by 0.4 eV per atom on average, and a compound carries its elements' errors in proportion.", "The states at the Fermi level are averaged over about 0.1 eV.", "A label such as Rh1 counts that element's sites, in the structure's order.", "The formation energy is relative to antiferromagnetic bcc Cr, fcc Rh and α-Ga.", "Our list of phases has no other structure of this formula, so none was compared.", "r²SCAN puts the magnetic metals Cr, Fe and Co too low in energy beside many of their compounds, so one that has been made can seem unstable, most of all where that element is among its competing phases. In our tests, the formation energies of CoSb, Co₂P, Zr₂Co, HfCo₂, FeGe, FeSi and Cr₃Si lay about 0.1 to 0.2 eV per atom above measured ones, but those of Pt's alloys with Cr or Fe (CrPt₃, FePt, FePt₃ and Fe₃Pt) lay about as far below.", "A non-collinear magnetic order, of which none was calculated, may be lower.", "r²SCAN can give a metal moments that are too large, or that the real one lacks, and can choose the wrong order."], "values": {"formation_energy_eV_per_atom": -0.589, "energy_above_hull_meV_per_atom": 0, "cohesive_energy_eV_per_atom": 4.84, "band_gap_eV": 0.0, "states_at_fermi_level_per_eV_per_atom": 0.59, "unenhanced_sommerfeld_coefficient_mJ_per_K2_per_mol_of_atoms": 1.38, "density_g_per_cm3": 10.16, "volume_Å3_per_atom": 13.63, "magnetic_order": "antiferromagnetic", "kind_of_order_is_decided_in_this_method": true, "net_moment_μB_per_formula_unit": 0.0, "dimensions_of_bonding": 3, "is_polar": false, "nearest_neighbours_Å": {"Rh–Ga": 2.56, "Cr–Rh": 2.61}, "neighbours": {"Cr": "8 Rh (2 at 2.61 and 6 at 2.63 Å) and 6 Ga at 2.96 Å", "Rh1": "2 Cr at 2.61 Å, 6 Ga at 2.63 Å and 6 Rh at 2.98 Å", "Rh2": "5 Ga (3 at 2.56, 1 at 2.58 and 1 at 2.63 Å), 3 Cr at 2.63 Å and 6 Rh (3 at 2.98 and 3 at 3.08 Å)", "Ga": "8 Rh (3 at 2.56, 1 at 2.58 and 4 at 2.63 Å) and 3 Cr at 2.96 Å"}, "shortest_distances_of_other_pairs_Å": {"Ga–Ga": 3.1}, "lowest_mixture_of_other_formulas": [{"formula": "CrRh4Ga3", "space_group": "R-3m", "share_of_atoms": 0.667, "formation_energy_eV_per_atom": -0.633, "structure_is_by_analogy": true}, {"formula": "Rh2CrGa", "space_group": "Fm-3m", "share_of_atoms": 0.333, "formation_energy_eV_per_atom": -0.492, "structure_is_from": "the Materials Project"}], "energy_above_that_mixture_meV_per_atom": -3}, "structure": {"cell": {"a": 4.256, "c": 5.213}, "sites": [["Cr", "1a", 0, 0, 0], ["Rh", "1b", 0, 0, 0.5], ["Rh", "2d", "1/3", "2/3", 0.1774], ["Ga", "2d", "1/3", "2/3", 0.6817]], "relaxed_in": "r²SCAN", "before_relaxation": {"source": "a guess, made by putting other elements into another crystal's structure, and relaxing or resizing it with learned potentials", "space_group": "P-3m1", "cell": {"a": 4.266, "c": 5.21}, "sites": [["Cr", "1a", 0, 0, 0], ["Rh", "1b", 0, 0, 0.5], ["Rh", "2d", "1/3", "2/3", 0.1783], ["Ga", "2d", "1/3", "2/3", 0.6829]]}}, "notes_on_the_results": {"notes": ["The relaxed crystal is itself among the listed phases, one built by analogy with a form of TmRh₃Ga₂."]}, "run_times": {"relaxation_and_ground_state": ["The learned potential PET-OMat, first guess at the structure, which DFT may not use (6 atoms): 8 s on 4 vCPUs (AMD EPYC).", "r²SCAN single point, 7 runs (spin-polarised): from 9 s (6 atoms, 135 k-points) to 21 s (6 atoms, 1,152 k-points) on 4 vCPUs (AMD EPYC), summing to 1.7 min.", "r²SCAN single point, 7 runs (spin-polarised): from 13 s (12 atoms, 400 k-points, light settings) to 56 s (24 atoms, 288 k-points, light settings) on 16 vCPUs (AMD EPYC), summing to 4.1 min.", "r²SCAN relaxation, 4 runs (spin-polarised): from 10 s (6 atoms, 525 k-points, 5 steps) to 31 s (24 atoms, 120 k-points, 5 steps) on 16 vCPUs (AMD EPYC), summing to 72 s.", "r²SCAN single point with band energies (24 atoms, 288 k-points, bands at 217 k-points, spin-polarised): 99 s on 16 vCPUs (AMD EPYC).", "Together these used 2.0 vCPU-hours."]}}